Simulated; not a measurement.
{"formula": "Ca2Ir3Sn5", "space_group": "Cmc2_1", "property": "orbital make-up of the electronic states", "method": {"name": "r²SCAN, with Löwdin's projections of the states", "program": "our DFT code", "known_error": "In our tests on 61 crystals, our DFT code and VASP agreed within 0.05 eV on a centre and 1 point on a share nine times in ten, but another choice of orbitals often changes a share by 10 to 60% of itself, and typically moves a centre by 0.1 eV, or by 0.3 for an early metal's d and 0.7 for a metal's p."}, "notes": ["Our DFT code projects the states on free atoms' orbitals, made orthogonal by Löwdin's method, and our own script averages over energy, so counts and shares are approximate.", "A shell's centre is the mean energy of the middle 80% of its filled states, over all its element's atoms, and its marks are the means around their 10% and 90% points. Its count includes its share of the bonds, so a formally empty shell has one too.", "Energies are from the Fermi level, and states are counted down to −12 eV, or −17 for Sn 5s and Sn 5p. A shell may have gaps between its marks, so its centre is a mean and needn't be a level. Weight in a distant band can pull a mark far out, and the centre too.", "Densities of states are of both spins, and are converged to about 5%, except beside narrow peaks and in dips. Those at the Fermi level are averaged over about 0.1 eV, so beside a steep edge they take in its tail.", "The rest of the states lies in shells that aren't named, such as most elements' outer s, or in no orbital, as between the atoms. Most metals' empty p shells aren't projected on, so their neighbours' counts and shares take in part of that weight.", "The empty d shell of Ca is projected on for the shares, and not for the counts.", "The d shell of Ca is wide enough to take in part of the neighbours' states, so its weight at the Fermi level can be too high.", "These states are calculated without spin–orbit coupling, which would split Ir 5d and Sn 5p."], "structure": {"cell": {"a": 4.438, "b": 26.488, "c": 7.245}, "sites": [["Ca", "4a", 0, 0.0218, 0], ["Ca", "4a", 0, 0.3261, 0.03], ["Ir", "4a", 0, 0.1056, 0.7474], ["Ir", "4a", 0, 0.2762, 0.5343], ["Ir", "4a", 0, 0.4492, 0.7848], ["Sn", "4a", 0, 0.0982, 0.3729], ["Sn", "4a", 0, 0.2054, 0.8208], ["Sn", "4a", 0, 0.2092, 0.2458], ["Sn", "4a", 0, 0.379, 0.4965], ["Sn", "4a", 0, 0.4521, 0.1664]], "relaxed_in": "r²SCAN", "starting_structure": "a calculated one from the Alexandria database"}, "values": {"filled_shells": {"Ir 5d": {"electrons_per_atom": 8.3, "centre_eV": -2.52, "lower_mark_eV": -4.4, "upper_mark_eV": -1.0}, "Sn 5s": {"electrons_per_atom": 1.5, "centre_eV": -7.64, "lower_mark_eV": -9.9, "upper_mark_eV": -2.7}, "Sn 5p": {"electrons_per_atom": 2.8, "centre_eV": -3.31, "lower_mark_eV": -7.0, "upper_mark_eV": -0.6}}, "states_at_the_fermi_level_per_eV_per_atom": 0.52, "mean_states_per_eV_per_atom_in_ranges_from_the_fermi_level": {"−1.5 to 0 eV": 0.57, "−0.3 to 0 eV": 0.51, "0 to 0.3 eV": 0.52, "0 to 1.5 eV": 0.3}, "shares_at_the_fermi_level_percent": {"Sn 5p": 40, "Ir 5d": 31, "Ca 3d": 14, "Sn 5s": 6, "the rest": 8}, "states_at_the_fermi_level_per_eV_per_atom_of_its_element": {"Ca 3d": 0.37, "Ir 5d": 0.54, "Sn 5s": 0.066, "Sn 5p": 0.41}}, "ground_state": {"method": "r²SCAN", "program": "our DFT code", "energy_above_hull_meV_per_atom": 35, "magnetic_order": "none"}, "notes_on_the_results": {"notes": ["Within 1.5 eV of the Fermi level the density of states, per eV and atom and averaged over about 0.1 eV, is highest (0.65) at −0.50 eV. Within 1.5 eV of the Fermi level it is lowest (0.16) at the upper end of that range."]}, "run_times": {"this_property": ["Our DFT code, r²SCAN single point with density of states, 2 runs (20 atoms, 320 k-points, 2,025-point k-mesh for the density of states): 9.8 to 11 min each on 16 vCPUs (Intel Xeon).", "Of these, the runs added for the analysis of the shells (methods run: r²SCAN) used 2.9 vCPU-hours.", "Of these, the runs added for the analysis of the Fermi level (methods run: r²SCAN) used 2.6 vCPU-hours.", "A calculation may also rest on runs that weren't added for it."]}}